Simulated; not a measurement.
{"formula": "Ni3Sn", "space_group": "Pm-3m", "property": "phonon spectrum", "method": {"name": "harmonic phonons by finite displacements in r²SCAN", "program": "The DFT code for the forces and phonopy 4.13 for the interpolation, with our own scripts for the force constants and sums", "known_error": "In our tests on crystals that r²SCAN makes metals without moments, the entropy at 298 K was typically 2% from the measured one and at worst 13% too low (13 crystals), the highest optical frequency at Γ, without any longitudinal shift, typically 4% and at worst 14% (14), and the zone's boundary wasn't tested."}, "notes": ["The force constants are from frozen waves at 5 distinct wavevectors, on a superlattice that is at least 10 Å across.", "The electrons are smeared by 0.15 eV, which weakens any anomaly that comes from the Fermi surface.", "The sums over the modes are given whether or not the crystal survives to each temperature, and leave out anharmonicity, thermal expansion and the electrons' part.", "The k-points can move a metal's low modes far: in our tests a denser mesh raised one by half in one metal, and made a large imaginary one real in another.", "An instability that the Fermi surface causes between the calculated wavevectors could be missed, as could a weak one to a uniform strain.", "The Debye temperature is that of a Debye spectrum with the same mean frequency, and can lie far from the usual one, which rests on the sound waves.", "The dispersion's lines are in the reciprocal axes of the conventional cell, and run from Γ up to the wave that doubles the primitive cell. A point with * is interpolated, which is least sure for the lowest branches, and can make a real mode imaginary.", "The values leave out spin–orbit coupling."], "values": {"has_imaginary_modes": false, "highest_frequency_cm-1": 276, "optical_frequencies_at_gamma_cm-1": [148, 148, 148, 204, 204, 204, 261, 261, 261], "frequencies_at_zone_boundary_cm-1": {"R": [87, 87, 87, 118, 118, 160, 160, 160, 222, 276, 276, 276], "X": [116, 116, 135, 135, 167, 190, 200, 208, 223, 223, 225, 225], "M": [121, 121, 121, 160, 162, 170, 191, 191, 199, 240, 240, 240]}, "dispersion_cm-1": {"(ζ, 0, 0)": {"ζ = 0": [0, 0, 0, 148, 148, 148, 204, 204, 204, 261, 261, 261], "ζ = 1/8*": [36, 36, 58, 150, 150, 151, 204, 204, 204, 258, 258, 258], "ζ = 1/4*": [69, 69, 113, 151, 151, 158, 202, 204, 204, 247, 250, 250], "ζ = 3/8*": [99, 99, 145, 145, 159, 166, 201, 211, 211, 229, 238, 238], "ζ = 1/2": [116, 116, 135, 135, 167, 190, 200, 208, 223, 223, 225, 225]}, "(ζ, ζ, 0)": {"ζ = 0": [0, 0, 0, 148, 148, 148, 204, 204, 204, 261, 261, 261], "ζ = 1/8*": [41, 50, 86, 148, 152, 155, 201, 203, 206, 255, 256, 256], "ζ = 1/4*": [77, 97, 146, 153, 159, 159, 189, 198, 215, 239, 242, 247], "ζ = 3/8*": [105, 134, 136, 137, 165, 170, 193, 194, 214, 227, 240, 241], "ζ = 1/2": [121, 121, 121, 160, 162, 170, 191, 191, 199, 240, 240, 240]}, "(ζ, ζ, ζ)": {"ζ = 0": [0, 0, 0, 148, 148, 148, 204, 204, 204, 261, 261, 261], "ζ = 1/8*": [52, 52, 106, 149, 149, 161, 199, 204, 204, 251, 254, 254], "ζ = 1/4": [90, 90, 139, 139, 170, 184, 188, 194, 194, 234, 252, 252], "ζ = 3/8*": [96, 96, 125, 125, 127, 167, 168, 168, 217, 259, 268, 268], "ζ = 1/2": [87, 87, 87, 118, 118, 160, 160, 160, 222, 276, 276, 276]}}, "density_of_states": {"bin_width_cm-1": 20, "percent_of_modes": [0, 0, 1, 2, 5, 8, 11, 14, 10, 12, 12, 8, 14, 2]}, "mean_frequency_cm-1": 177, "mean_frequency_by_element_cm-1": {"Ni": 184, "Sn": 157}, "debye_temperature_of_the_mean_frequency_K": 340, "widest_gap_cm-1": 0, "zero_point_energy_meV_per_atom": 32.9, "vibrational_free_energy_meV_per_atom": {"50 K": 33, "100 K": 30, "200 K": 14, "298 K": -14, "600 K": -140, "1000 K": -366}, "vibrational_entropy_J_per_K_mol_atoms": {"50 K": 2.0, "100 K": 8.9, "200 K": 21.9, "298 K": 31.0, "600 K": 47.8, "1000 K": 60.4}, "isochoric_heat_capacity_J_per_K_mol_atoms": {"50 K": 5.4, "100 K": 15.0, "200 K": 21.7, "298 K": 23.4, "600 K": 24.5, "1000 K": 24.8}, "isochoric_specific_heat_at_298_K_J_per_g_K": 0.317, "mean_on_site_force_constant_N_per_m": {"Ni": 125, "Sn": 194}, "rms_displacement_along_one_axis_at_298_K_Å": {"Ni": 0.074, "Sn": 0.064}, "rms_displacement_along_one_axis_at_0_K_Å": {"Ni": 0.042, "Sn": 0.032}}, "measured": ["Measured on SnNi3 (β): heat capacity 99.6 J/(mol K) (298.15 K).", "Measured on Ni3Sn (β'): standard entropy 131.4 J/(mol K) (298 K)."], "structure": {"cell": {"a": 3.688}, "sites": [["Ni", "3c", 0, 0.5, 0.5], ["Sn", "1a", 0, 0, 0]], "relaxed_in": "r²SCAN", "starting_structure": "a measured one from the Crystallography Open Database"}, "ground_state": {"method": "r²SCAN", "program": "dft", "energy_above_hull_meV_per_atom": 6, "magnetic_order": "none"}, "notes_on_the_results": {"notes": ["The zone's boundary is listed only where a wave doubles the cell. The softest mode there has 72% of its kinetic energy on Sn and 28% on Ni. Sn moves furthest.", "The spectrum has no gap wider than 6 cm⁻¹."]}, "run_times": {"this_property": ["r²SCAN single point (4 atoms, 3,456 k-points): 6 s on 4 vCPUs (AMD EPYC).", "r²SCAN single point, 8 runs: from 37 s (4 atoms, 3,456 k-points) to 3.4 min (16 atoms, 864 k-points) on 16 vCPUs, summing to 13 min.", "phonopy, phonon spectrum and thermal properties from given force constants (4 atoms): 2 s on 4 vCPUs (AMD EPYC).", "phonopy, phonon density of states from given force constants (4 atoms): 1 s on 4 vCPUs (AMD EPYC).", "phonopy, phonon dispersion from given force constants (4 atoms): 1 s on 4 vCPUs (AMD EPYC).", "Together these used 3.6 vCPU-hours."]}}